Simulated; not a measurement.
{"formula": "Hf2TiNi4Ge4", "space_group": "Immm", "property": "Bader charges", "method": {"name": "r²SCAN, with Bader's analysis of the density", "program": "our DFT code", "known_error": "In our tests on over 100 crystals, our DFT code's and VASP's mean charges of an element differed by 0.01 e in the median, and by about 0.3 e at most, in perchlorates, where our DFT code's match a calculation with all the electrons."}, "notes": ["Sites are numbered by element in the order of the structure's list, and are given only where an element's atoms differ by 0.05 e or more.", "A Bader charge is not an oxidation state: in a salt it's usually smaller, and in an alloy it also counts how the atoms share the space.", "Our own script averages the atoms' charges, and gives any maximum of the density on a bond between two like atoms of a non-metal or metalloid to those atoms.", "Electrons between the atoms, as in an electride, count as an atom's unless the density has a maximum there.", "The values leave out spin–orbit coupling."], "structure": {"cell": {"a": 3.88, "b": 6.411, "c": 12.73}, "sites": [["Hf", "4i", 0, 0, 0.3721], ["Ti", "2b", 0, 0.5, 0.5], ["Ni", "8l", 0, 0.2013, 0.1785], ["Ge", "4g", 0, 0.2933, 0], ["Ge", "4j", 0.5, 0, 0.2087]], "relaxed_in": "r²SCAN", "starting_structure": "a calculated one from the Open Quantum Materials Database"}, "values": {"mean_charges_e": {"Hf": 1.66, "Ti": 1.37, "Ni": -0.45, "Ge": -0.72}, "charges_of_unlike_sites_e": {"Ge1": -1.04, "Ge2": -0.4}, "mean_basin_volumes_Å3": {"Hf": 13.3, "Ti": 11.3, "Ni": 12.7, "Ge": 17.4}}, "ground_state": {"method": "r²SCAN", "program": "our DFT code", "energy_above_hull_meV_per_atom": 36, "magnetic_order": "none"}, "run_times": {"this_property": ["Our DFT code, r²SCAN single point with Bader charges (11 atoms, 648 k-points): 22 s on 16 vCPUs (AMD EPYC)."]}}